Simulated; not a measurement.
{"material": "amorphous As₂₄Sb₂₁Ge₉Se₄₆", "nominal_atomic_percent": {"As": 24.0, "Ge": 9.0, "Sb": 21.0, "Se": 46.0}, "how_its_cells_were_made": "A learned potential (a NEP) cooled 6 melts of about 100 atoms (starting temperature 1200 K) at 0.7 K/ps, under 0.3 GPa, and another, PET-MAD, annealed them. VASP, in r²SCAN+rVV10 without spin, then relaxed each glass's atoms and volume at 0 K. The melts were cooled under a load, which was chosen to bring six trial glasses near their measured densities. So fast a quench leaves more disorder than a real glass has, and the composition may really crystallise or unmix.", "cells": 6, "density": {"method": "The volume that VASP's r²SCAN+rVV10 gave after the learned potential's quench.", "known_error": "It was about 4% under the measured density in 32 chalcogenide glasses and films.", "g_per_cm3": 4.86}, "thermal_conductivity": {"method": "Calculated by the harmonic theory of Allen and Feldman, in r²SCAN+rVV10 without spin, by our plane-wave PAW DFT code. That relaxed each cell's atoms again at its volume, to 0.003 eV/Å, and found its force constants by perturbation theory, at 300 eV and Γ. They were interpolated to 4×4×4 wavevectors, with the long-ranged forces of the Born charges. A mode's diffusivity sums its couplings to the others by the heat flux, and we gave that sum's delta function a Gaussian's standard deviation of 0.37 to 0.39 meV, which is four spacings of the lower half of the modes. The modes have Bose–Einstein statistics, and the structure is frozen at every temperature. Anharmonicity, the long free paths of sound waves, any electrons' heat and a film's interfaces are left out.", "known_error": "It usually reads low, and it failed its check on changes. For about 35 chalcogenide glasses and films at room temperature, it gave a median of about 0.75 of the measured value, and 0.6 to 1.15 for eight in ten. Most bulk selenides read about 0.7, as did Ge₂Sb₂Te₅, the best-measured film, while one laboratory's films and two Te-rich glasses mostly read high. It followed the changes among bulk Ge–Ga–Se glasses, but among like tellurides it did worse than assuming none. Other temperatures are unchecked, and many such glasses soften or crystallise below 600 K.", "numerical_tests": "In tests on about ten chalcogenide cells, another k-point moved the value at 300 K by up to 4%, and the recommended 500 eV by about 1% at most. Leaving out the Born charges' forces lowered it by 2 to 6%. VASP's force constants, with our own sum, gave 7% more in one cell. Twice the atoms moved GeSe₂'s by −1 ± 3%.", "at_300_k_w_per_m_k": 0.145, "its_standard_error_over_the_cells": 0.004, "by_cell_at_300_k_w_per_m_k": {"1": 0.155, "2": 0.139, "3": 0.144, "4": 0.137, "5": 0.157, "6": 0.139}, "thermal_diffusivity_at_300_k_mm2_per_s": 0.109, "by_temperature_w_per_m_k": {"100 K": 0.132, "150 K": 0.14, "200 K": 0.143, "250 K": 0.144, "300 K": 0.145, "400 K": 0.146, "500 K": 0.147, "600 K": 0.147}}, "minimum_thermal_conductivity": {"method": "Cahill and Pohl's formula, for comparison, with the speeds of sound from Voigt's averages of VASP's r²SCAN+rVV10 elastic constants. For those a learned potential proposed how the ions follow a strain.", "known_error": "It reads high. For about 35 chalcogenides, the value at 300 K was a median 1.3 times the measured one, and 1.1 to 2.1 for eight in ten. Such cells' Young's moduli average about 14% under the measured ones, so the speeds are probably a little low.", "longitudinal_and_transverse_speeds_km_per_s": [2.35, 1.27], "at_300_k_w_per_m_k": 0.28, "at_high_temperature_w_per_m_k": 0.29}, "thermodynamics": {"method": "Our harmonic sums over the same r²SCAN+rVV10 modes of our DFT code, at constant volume.", "known_error": "They weren't checked against measurements. They leave out anharmonicity, expansion, the glass transition and the configurational entropy.", "heat_capacity_j_per_g_k": {"100 K": 0.207, "150 K": 0.244, "200 K": 0.261, "250 K": 0.27, "300 K": 0.276, "400 K": 0.281, "500 K": 0.284, "600 K": 0.285}, "vibrational_entropy_at_300_k_j_per_k_and_mole_of_atoms": 42.1, "zero_point_energy_mev_per_atom": 25.2}, "vibrations": {"method": "Our sums over the same harmonic r²SCAN+rVV10 modes and Allen–Feldman diffusivities of our DFT code, with the cells pooled. A participation ratio is 1 where all atoms share a mode's energy equally.", "known_error": "They weren't checked against measurements. In four cells of various glasses, VASP's wavenumbers agreed within about 5 cm⁻¹ (root mean square). So small a cell describes the lowest band poorly, and overstates a localised mode's participation ratio.", "columns": ["per cent of the modes", "their mean diffusivity in mm²/s", "per cent of the conductivity at 300 K", "their mean participation ratio at Γ", "per cent of the infrared intensity at Γ, by the Born charges of every cell"], "by_wavenumber_per_cm": {"0 to 20": [2.5, 0.466, 11.4, 0.35, 0.4], "20 to 40": [8.6, 0.285, 23.5, 0.46, 1.5], "40 to 60": [10.9, 0.201, 21.1, 0.46, 2.6], "60 to 80": [11.3, 0.15, 16.2, 0.46, 5.0], "80 to 100": [10.7, 0.11, 11.3, 0.42, 6.6], "100 to 120": [7.7, 0.078, 5.7, 0.32, 6.3], "120 to 140": [4.9, 0.047, 2.1, 0.21, 4.3], "140 to 160": [2.2, 0.016, 0.3, 0.07, 5.6], "160 to 180": [4.8, 0.035, 1.5, 0.13, 13.8], "180 to 200": [8.2, 0.035, 2.6, 0.16, 14.1], "200 to 220": [8.5, 0.027, 2.1, 0.15, 11.1], "220 to 240": [6.6, 0.015, 0.9, 0.09, 8.1], "240 to 260": [6.5, 0.014, 0.8, 0.08, 7.6], "260 to 280": [3.6, 0.011, 0.3, 0.07, 6.1], "280 to 300": [1.9, 0.008, 0.1, 0.05, 4.6], "300 to 320": [0.9, 0.004, 0.0, 0.04, 2.3]}}, "dielectric_response": {"method": "Perturbation theory in r²SCAN+rVV10 by our DFT code, on one shifted k-point, with the ions' part from the harmonic modes at Γ. One soft mode can dominate that part in a cell, so these are medians over every cell.", "known_error": "These weren't checked against measurements, and defect levels in a quenched cell's gap can inflate them. In 99 chalcogenide cells the electronic constant was a median 6% above that of a method in VASP, and the static one 9%. In cells 1, 3, 4 and 5, the program warned that the k-points may be too few for this response.", "electronic_dielectric_constant": 10.4, "static_dielectric_constant": 18.4, "mean_born_charges_e": {"As": 0.28, "Ge": 2.34, "Sb": 2.45, "Se": -1.7}}, "run_times": ["r²SCAN+rVV10 relaxation, perturbation theory with a field and Allen–Feldman sums in our DFT code, 6 runs (98 to 102 atoms): 990 to 1,278 s each on 16 vCPUs (AMD EPYC)."]}